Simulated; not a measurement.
{"formula": "K5Cr2S6", "space_group": "Cc", "property": "magnetic ground state among collinear orders", "method": {"name": "r²SCAN+rVV10", "program": "dft", "known_error": "On insulators without a U in our tests, it told rightly whether a magnet has a net moment or is an antiferromagnet in 124 of 135, missed measured ordered moments by 0.4 μB on average, and gave an order to 9 of 22 that really have none. Its competing phases and elements may have used any of our builds. Put on one zero, their energies agreed within 0.13 meV per atom in nine of ten, but about one magnetic run in fifty ended in another state."}, "notes": ["The moments are spins alone, and a site's is that within a sphere whose radius is about 0.4 of its atom's shortest bond.", "A label such as Cr1 counts that element's sites, in the structure's order.", "Without a U, the gap in r²SCAN+rVV10 of a compound with moments on an open d shell can be several times too narrow."], "caution": "Some of these results are doubtful; see the notes after them.", "values": {"magnetic_order": "antiferromagnetic", "kind_of_order_is_decided_in_this_method": true, "net_moment_μB_per_formula_unit": 0.0, "site_moments_μB": {"Cr1": [2.32, -2.32], "Cr2": [1.54, -1.54]}, "list_of_orders": [{"order": "parallel spins", "energy_meV_per_magnetic_atom": 0}, {"order": "spins opposed in none of the Cr–Cr pairs at 2.87 Å, none at 6.72 Å and 1/3 at 7.19 Å", "energy_meV_per_magnetic_atom": 3.4}, {"order": "spins opposed in none of the Cr–Cr pairs at 2.87 Å, all at 6.72 Å and 2/3 at 7.19 Å", "energy_meV_per_magnetic_atom": 5.6}, {"order": "the ground state's order (spins opposed in all of the Cr–Cr pairs at 2.87 Å, all at 6.72 Å and none at 7.19 Å)", "energy_meV_per_magnetic_atom": 19.3}]}, "structure": {"cell": {"a": 12.16, "b": 7.667, "c": 16.495, "beta": 101.29}, "sites": [["K", "4a", 0, 0.0979, 0], ["K", "4a", 0.1086, 0.2644, 0.7202], ["K", "4a", 0.1571, 0.3671, 0.4701], ["K", "4a", 0.2116, 0.2601, 0.2169], ["K", "4a", 0.3221, 0.0986, 0.9492], ["Cr", "4a", 0.3898, 0.1361, 0.6548], ["Cr", "4a", 0.4355, 0.3653, 0.7951], ["S", "4a", 0.015, 0.4578, 0.0826], ["S", "4a", 0.0981, 0.0368, 0.3481], ["S", "4a", 0.2224, 0.0472, 0.5917], ["S", "4a", 0.308, 0.4601, 0.8592], ["S", "4a", 0.3868, 0.4318, 0.6613], ["S", "4a", 0.4439, 0.0775, 0.7953]], "relaxed_in": "r²SCAN+rVV10", "starting_structure": "a calculated one from the Alexandria database"}, "ground_state": {"method": "r²SCAN+rVV10", "program": "dft", "energy_above_hull_meV_per_atom": 70}, "notes_on_the_results": {"notes": ["By their coarse meshes of k-points, the list's energies can be several meV off.", "The crystal's relaxation began in space group C2/c with 26 atoms in the primitive cell, and didn't keep that symmetry.", "Spins are opposed in all of the Cr1–Cr2 pairs at 2.87 Å. The spins form (001) layers 2.3 to 5.8 Å apart, two up and two down.", "This is the lowest state found from 22 collinear starts. The list's distances and energies, per Cr, are from rougher runs with fewer k-points, on one structure close to the final one. With the two compared states relaxed and with the full k-points, this state lies 10.0 meV per Cr below parallel spins. The list leaves out further states, from +20 up.", "This order ends lower than in the list, after a relaxation that shifts atoms by up to 0.10 Å.", "This order would keep the crystal's symmetry, but gains by a distortion that changes it, to which another order led."]}}